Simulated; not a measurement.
{"formula": "AgFeO2", "space_group": "C2/c", "property": "altermagnetism and spin splitting", "method": {"name": "r²SCAN+U (U = 2.5 eV on Fe)", "program": "dft", "known_error": "Its classing of a given order agreed with a second analysis for all 137 antiferromagnets in our tests, so it is as sure as the calculated order and structure."}, "notes": ["These values belong to the calculated collinear order, which may well not be the real one, and another order would have others.", "The remaining notes are on the crystal's structure and ground state.", "A non-collinear magnetic order, of which none was calculated, may be lower.", "In our tests on oxides, the gap in r²SCAN with a U missed measured ones by 0.5 eV on average, and was about as often too wide as too narrow.", "r²SCAN+U can choose the wrong magnetic order, or give one to a crystal that really has none."], "values": {"is_altermagnet": false, "largest_spin_moment_within_a_sphere_μB": 3.98, "best_other_order_less_best_altermagnet_meV_per_magnetic_atom": -3.5}, "structure": {"cell": {"a": 12.737, "b": 3, "c": 5.426, "beta": 108.12}, "sites": [["Ag", "4a", 0, 0, 0], ["Fe", "4c", 0.25, 0.25, 0], ["O", "8f", 0.1654, 0.2414, 0.6073]], "relaxed_in": "r²SCAN+U (U = 2.5 eV on Fe)", "starting_structure": "a calculated one from the Alexandria database"}, "ground_state": {"method": "r²SCAN+U", "program": "dft", "energy_above_hull_meV_per_atom": 54, "magnetic_order": "antiferromagnetic"}, "notes_on_the_results": {"notes": ["In the calculated order, spins are parallel out to 3.00 Å, and opposed in half of the Fe–Fe pairs at 3.10 Å. The real crystal's pattern can be another.", "It isn't an altermagnet, since a translation takes one spin's atoms to the other's, which makes the two spins' bands the same at every k-point. Of the orders that were searched, the best altermagnet lies 3.5 meV per Fe higher.", "The remaining notes are on the crystal's structure and ground state.", "The crystal lies 54 meV per atom above another structure of this formula, a measured one (COD 4331398) in space group R-3m."]}}